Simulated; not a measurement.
{"formula": "Nb5S2", "space_group": "C2/c", "property": "electric field gradients and quadrupole couplings", "method": {"name": "r²SCAN", "program": "dft", "known_error": "In our tests on 74 crystals, 83 quadrupole couplings of various elements lay typically 10% from the measured ones, and within 25% four times in five, though small ones can be far off."}, "notes": ["The gradients are for atoms at rest. Vzz is the tensor's principal value of largest size. A coupling is the size of eQVzz/h, for the isotope's tabulated quadrupole moment Q (Stone, IAEA, INDC(NDS)-0833, 2021). A site's number counts its element's sites in the structure's order."], "caution": "Some of these results are doubtful; see the notes after them.", "values": {"sites": {"Nb1": {"Vzz_1e21_V_per_m2": 2.59, "asymmetry": 0.87, "Vzz_axis": "at 78° to its shortest bond (to S)", "isotope": "93Nb", "quadrupole_coupling_size_MHz": 20.0, "highest_NQR_line_MHz": 3.12}, "Nb2": {"Vzz_1e21_V_per_m2": 6.93, "asymmetry": 0.74, "Vzz_axis": "at 17° to its shortest bond (to S)", "isotope": "93Nb", "quadrupole_coupling_size_MHz": 53.7, "highest_NQR_line_MHz": 8.53}, "Nb3": {"Vzz_1e21_V_per_m2": -5.5, "asymmetry": 0.57, "Vzz_axis": "at 77° to its shortest bond (to S)", "isotope": "93Nb", "quadrupole_coupling_size_MHz": 42.6, "highest_NQR_line_MHz": 6.91}, "S": {"Vzz_1e21_V_per_m2": 1.62, "asymmetry": 0.37, "isotope": "33S", "quadrupole_coupling_size_MHz": 2.73, "highest_NQR_line_MHz": 1.39}}}, "structure": {"cell": {"a": 13.886, "b": 5.568, "c": 5.972, "beta": 95.3}, "sites": [["Nb", "4e", 0, 0.0932, 0.25], ["Nb", "8f", 0.0924, 0.4243, 0.918], ["Nb", "8f", 0.2247, 0.1316, 0.2769], ["S", "8f", 0.1132, 0.173, 0.5855]], "relaxed_in": "r²SCAN", "starting_structure": "a calculated one from the Alexandria database"}, "ground_state": {"method": "r²SCAN", "program": "dft", "energy_above_hull_meV_per_atom": 111, "magnetic_order": "none"}, "notes_on_the_results": {"notes": ["By Löwdin's projections, Nb1's d orbitals hold 4.58 electrons, and dxy + dx²−y² − (dxz + dyz)/2 − dz² is +0.12, with z along the axis of Vzz; Nb2's d orbitals hold 4.36 electrons, and dxy + dx²−y² − (dxz + dyz)/2 − dz² is +0.13, with z along the axis of Vzz; Nb3's d orbitals hold 4.36 electrons, and dxy + dx²−y² − (dxz + dyz)/2 − dz² is −0.08, with z along the axis of Vzz. These counts move charge from anions to cations, so they compare only between sites with like neighbours, and to about 0.03 electron. A positive imbalance makes Vzz more positive, but uneven p orbitals, which aren't counted, often outweigh it.", "At S, a coarser mesh of k-points may change the gradient by up to a quarter, or by 0.04 × 10²¹ V/m² where it is small.", "Where the asymmetry is near 1, Vzz's sign and axis say little."]}, "run_times": {"this_property": ["r²SCAN single point with electric field gradients, 2 runs (14 atoms): 12 s (392 k-points) and 18 s (768 k-points) on 16 vCPUs (AMD EPYC).", "r²SCAN single point (14 atoms, 392 k-points): 19 s on 16 vCPUs (AMD EPYC).", "Together these used 13 vCPU-minutes."]}}